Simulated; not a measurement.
{"material": "I4/mmm In(101) on Cmc2₁ Si₂N₂O(010)", "family": "metals on semiconductors and insulators", "design": {"substrate": "Si2N2O", "film": "In", "fit": 1}, "method": "One abrupt interface between two stoichiometric slabs in vacuum, at 0 K, with the film strained to the substrate. Indices are on the axes of each space group's standard setting. Each crystal was relaxed beforehand in r²SCAN+rVV10 in VASP. The learned potential PET-MAD ranked its faces and endings, and with D3 chose the arrangement, and but for magnetic metals and some other magnets set the film's thinning and inner displacements and each slab's far face, which DFT holds as they are. r²SCAN+rVV10 in our DFT code (PAW, 480 eV, dipole correction) relaxed up to 6 Å on each side of the interface, and the same atoms of each slab alone, for up to three pairs of endings. The values are those of the pair with the highest work of separation less the cost of its two cuts, which is the potential's less what the bare slabs gain in DFT. Band edges are those of the unstrained bulk crystals in HSE06, plus any spin–orbit shift from r²SCAN in VASP, lined up by the atoms' potentials in each slab's middle, and followed to the interface along any field there.", "check_against_measurements": {"summary": "The barriers were compared with published measurements on 249 pairs, whatever face was measured and with a pair's two barriers related by its measured gap, and were 0.45 eV off for electrons and 0.53 for holes (root mean square), with the largest misses on wide gaps. Their differences between two substrates under one metal beat predicting none, though for electrons only narrowly without the gaps of over 5 eV, but those between two metals on one substrate didn't: they were 0.44 eV off against 0.38, though 70% of those measured at 0.2 eV or more had the right sign. The works were compared with those of 62 pairs, mostly from liquid drops on ceramics or glass and then raised by 28% (the median by which the solid metals' calculated surface energies exceed their liquids' measured surface tensions), and were 0.76 J/m² too high on average, most of all on nitrides, SiC and diamond, and their differences were worse than predicting none (1.04 against 0.54 J/m²). The dipole is unchecked. Where two metals' barriers were calculated to differ by 0.65 eV or more, the measured difference was typically a third of that, so a ranking of metals is the calculation's, and may not hold in real contacts. The 25 electron barriers that were calculated at 0.6 eV or less, with 1.5 eV or more for holes, were 0.5 eV too low on average. About a fifth of the library was added after this comparison: most of its magnets, ordered alloys and semimetals, every crystal of over 24 atoms, and those with Pr, Nd or a noble gas. Eleven electron barriers with those metals, seven of them Cr's, were then 0.77 eV off, or 0.43 without Cr on BN, which was 2.2 eV too low. Three more were stopped unfinished.", "properties": {"electron barrier": {"bar": "missed, with an error in a change of substrate of 0.63 eV, against a bar of 0.40 and 1.31 for predicting no change", "least_change_taken_as_resolved": "0.65 eV"}, "hole barrier": {"bar": "missed, with an error in a change of substrate of 0.80 eV, against a bar of 0.40 and 1.71 for predicting no change", "least_change_taken_as_resolved": "0.8 eV"}}, "failed": {"a barrier's change between two metals on one substrate": "an error of 0.44 eV, against a bar of 0.40 and 0.38 for predicting no change", "work of separation": "an error in a change of 1.04 J/m², against a bar of 0.45 and 0.54 for predicting no change"}}, "warnings": ["Nothing tests how far the two crystals would react in time, or whether this interface could be grown. Other faces, endings or oxygen contents can give very different values."], "caution": "Some of these results are doubtful; see the notes after them.", "substrate": {"formula": "Si2N2O", "space_group": "Cmc2_1", "face": "(010)", "cells_in_the_ending": 1, "outer_planes_before_relaxing": "Si₂N₂, O at 0.5 Å, O at 0.9 Å, Si₂N₂ at 1.3 Å", "on_the_relaxed_bare_face": "each element's outermost atom lies at a depth of 0.0 Å for N, 0.0 Å for O and 0.4 Å for Si", "hse06_gap_eV": 6.65, "r2scan_rvv10_gap_without_spin_orbit_coupling_eV": 5.54, "spin_orbit_coupling_included": false, "bare_ionisation_energy_eV": 7.92, "bare_electron_affinity_eV": 1.27}, "film": {"formula": "In", "space_group": "I4/mmm", "face": "(101)", "cells_in_the_ending": 1, "outer_planes_before_relaxing": "In, In at 2.7 Å", "note": "The lattice lengths are the unstrained crystal's, and the bare levels the strained film's.", "bare_work_function_eV": 3.98}, "fit": "9 cells of In(101) on 2 of Si₂N₂O(010), with [010] along [001], in 86.1 Å² and 185 atoms; the film is strained by +2.6% and −2.2% in the plane and +0.0% along its normal", "values": {"electron_barrier_eV": 4.17, "hole_barrier_eV": 2.48, "work_of_separation_J_per_m2": 1.19, "shortest_distance_across_A": 2.18, "interface_dipole_eV": -1.45}, "standard_errors": {"work_of_separation_J_per_m2": 0.08, "electron_barrier_eV": 0.03, "hole_barrier_eV": 0.03, "interface_dipole_eV": 0.22}, "definitions": {"electron_barrier_eV": "The substrate's conduction edge less the Fermi level.", "hole_barrier_eV": "The Fermi level less the substrate's valence edge.", "work_of_separation_J_per_m2": "The energy to part the interface into two relaxed slabs, with the film still strained.", "shortest_distance_across_A": "The shortest distance between an atom of the substrate and one of the film.", "interface_dipole_eV": "How far joining raises the film's levels against the substrate's, from where a common vacuum level puts them.", "standard_errors": "Rough allowances for tied endings, a field in a slab, charge in r²SCAN's bands or a semimetal's gap on the k-mesh. They aren't statistical, and leave out the method's own error."}, "search": ["the learned potential PET-MAD, with D3's dispersion, relaxed 32 placings of 2 pairs of endings, and has a work of separation of 1.12 J/m² for this one", "Si₂N₂O ends, before relaxing and in one cell of its face, in Si₂N₂, O at 0.5 Å, O at 0.9 Å, Si₂N₂ at 1.3 Å"], "other_endings": ["in the same DFT with Si₂N₂O ending in O, Si₂N₂ at 0.4 Å, Si₂N₂ at 1.9 Å, O at 2.3 Å, which ranks 0.04 J/m² behind: electron barrier 4.24 eV, hole barrier 2.42 eV, dipole −1.02 eV and work of separation 1.35 J/m², with a bare ionisation energy of 7.41 eV for Si₂N₂O and In–N nearest across (its joined cell's furthest atom, of In, moved 2.34 Å; less sure, for a rearranged joined cell and a slab that may have changed form)", "another pair of endings ties with the first, in this ranking or in the potential's alone, so its values could have come first"], "bonding": "shortest distance across 2.18 Å (In–N, the film's atom first); contacts within 1.17 times their covalent radii and 0.7 Å of both atoms' shortest: In–N 4.6 per nm² at 2.18–2.24 Å, In–Si 4.6 per nm² at 2.62–2.64 Å", "structure": {"cell_A": [[-9.698, 0.0, 0.0], [-4.849, -8.874, 0.0], [0.0, 0.0, 44.8]], "symbols": "N N Si Si O O Si Si N N N N Si Si O O Si Si N N N N Si Si O O Si Si N N N N Si Si O O Si Si N N N N Si Si O O Si Si N N N N Si Si O O Si Si N N N N Si Si O O Si Si N N N N Si Si O O Si Si N N N N Si Si O O Si Si N N N N Si Si O O Si Si N N N N Si Si O O Si Si N N N N Si Si O O Si Si N N N N Si Si O O Si Si N N N N Si Si O O Si Si N N In In In In In In In In In In In In In In In In In In In In In In In In In In In In In In In In In In In In In In In In In In In In In", "substrate_atoms": 140, "positions_from_the_learned_potential_A": [[-6.55, -2.57, 6.96], [-6.55, -6.3, 6.96], [-5.05, -2.98, 7.32], [-5.05, -5.89, 7.32], [-9.28, -4.44, 6.95], [-7.17, -8.87, 7.86], [-7.26, -1.6, 8.13], [-7.26, -7.27, 8.13], [-8.93, -2.06, 8.34], [-8.93, -6.82, 8.34], [-6.53, -6.98, 9.71], [-6.53, -1.9, 9.71], [-4.85, -7.3, 9.84], [-4.85, -1.57, 9.84], [-4.54, -0.0, 10.08], [-7.03, -4.44, 10.58], [-7.27, -6.02, 10.93], [-7.27, -2.86, 10.93], [-8.95, -6.38, 11.08], [-8.95, -2.49, 11.08], [-6.52, -2.51, 12.44], [-6.52, -6.37, 12.44], [-4.85, -2.87, 12.59], [-4.85, -6.0, 12.59], [-9.44, -4.44, 12.93], [-2.17, 0.0, 13.33], [-7.27, -1.57, 13.68], [-7.27, -7.31, 13.68], [-8.95, -1.93, 13.82], [-8.95, -6.94, 13.82], [-6.52, -6.94, 15.19], [-6.52, -1.93, 15.19], [-4.85, -7.31, 15.34], [-4.85, -1.57, 15.34], [-4.59, 0.0, 15.68], [-7.02, -4.44, 16.08], [-7.27, -6.0, 16.42], [-7.27, -2.87, 16.42], [-8.95, -6.37, 16.57], [-8.95, -2.51, 16.57], [-6.52, -2.51, 17.93], [-6.52, -6.37, 17.93], [-4.85, -2.87, 18.08], [-4.85, -6.0, 18.08], [-9.44, -4.44, 18.42], [-2.17, 0.0, 18.82], [-7.27, -1.57, 19.16], [-7.27, -7.31, 19.16], [-8.95, -1.93, 19.31], [-8.95, -6.94, 19.31], [-6.52, -6.94, 20.68], [-6.53, -1.93, 20.68], [-4.85, -7.32, 20.82], [-4.86, -1.56, 20.82], [-9.46, -0.01, 21.14], [-7.01, -4.44, 21.6], [-7.25, -6.01, 21.93], [-7.27, -2.87, 21.93], [-8.94, -6.36, 22.05], [-8.94, -2.52, 22.02], [-6.54, -2.52, 23.46], [-6.51, -6.38, 23.46], [-4.85, -2.86, 23.6], [-4.83, -6.04, 23.59], [-9.45, -4.4, 23.87], [-7.11, -0.01, 24.16], [-7.36, -1.55, 24.64], [-7.36, -7.34, 24.63], [-8.99, -1.96, 24.78], [-8.92, -6.71, 24.89], [-1.7, -2.57, 6.96], [-11.4, -6.3, 6.96], [-9.9, -2.98, 7.32], [-9.9, -5.89, 7.32], [-4.43, -4.44, 6.95], [-12.02, -8.87, 7.86], [-2.41, -1.6, 8.13], [-12.11, -7.27, 8.13], [-4.08, -2.06, 8.34], [-4.08, -6.82, 8.34], [-11.38, -6.98, 9.71], [-1.68, -1.9, 9.71], [-9.7, -7.3, 9.84], [-9.7, -1.57, 9.84], [-9.39, -0.0, 10.08], [-11.88, -4.44, 10.58], [-12.12, -6.02, 10.93], [-2.42, -2.86, 10.93], [-4.1, -6.38, 11.08], [-4.1, -2.49, 11.08], [-1.68, -2.51, 12.44], [-11.37, -6.37, 12.44], [-9.7, -2.87, 12.59], [-9.7, -6.0, 12.59], [-4.59, -4.44, 12.93], [-7.02, 0.0, 13.33], [-2.43, -1.57, 13.68], [-12.12, -7.31, 13.68], [-4.1, -1.93, 13.82], [-4.1, -6.94, 13.82], [-11.37, -6.94, 15.19], [-1.68, -1.93, 15.19], [-9.7, -7.31, 15.34], [-9.7, -1.57, 15.34], [-9.44, 0.0, 15.68], [-11.87, -4.44, 16.08], [-12.12, -6.0, 16.42], [-2.43, -2.87, 16.42], [-4.1, -6.37, 16.57], [-4.1, -2.51, 16.57], [-1.68, -2.51, 17.93], [-11.37, -6.37, 17.93], [-9.7, -2.87, 18.08], [-9.7, -6.0, 18.08], [-4.59, -4.44, 18.42], [-7.02, 0.0, 18.82], [-2.43, -1.57, 19.16], [-12.12, -7.31, 19.16], [-4.1, -1.93, 19.31], [-4.1, -6.94, 19.31], [-11.37, -6.94, 20.67], [-1.68, -1.94, 20.67], [-9.7, -7.3, 20.82], [-9.71, -1.57, 20.81], [-9.45, -8.87, 21.15], [-11.91, -4.44, 21.55], [-12.13, -6.01, 21.91], [-2.45, -2.88, 21.9], [-4.1, -6.4, 22.06], [-4.12, -2.49, 22.06], [-1.68, -2.5, 23.39], [-11.35, -6.36, 23.41], [-9.71, -2.81, 23.53], [-9.69, -5.99, 23.55], [-4.64, -4.45, 23.85], [-7.32, -8.85, 24.02], [-2.51, -1.51, 24.56], [-12.14, -7.33, 24.62], [-4.07, -2.06, 24.86], [-4.04, -6.84, 24.86], [-7.33, -0.67, 37.85], [-13.8, -8.51, 35.16], [-8.96, -1.55, 32.54], [-6.51, -0.11, 30.0], [-10.36, -7.28, 26.56], [-8.94, -3.63, 37.85], [-10.57, -2.59, 35.16], [-10.57, -4.51, 32.54], [-9.12, -2.87, 29.59], [-6.78, -1.86, 27.22], [-10.56, -6.59, 37.85], [-12.18, -5.55, 35.16], [-12.19, -7.47, 32.54], [-10.34, -6.07, 29.86], [-8.27, -4.59, 26.15], [-0.86, -0.67, 37.85], [-7.33, -8.51, 35.16], [-2.49, -1.55, 32.54], [-1.53, -0.19, 30.0], [-13.72, -8.73, 28.21], [-2.48, -3.63, 37.85], [-4.1, -2.59, 35.16], [-4.11, -4.51, 32.54], [-2.74, -3.13, 29.89], [-10.37, -1.57, 26.44], [-4.09, -6.59, 37.85], [-5.72, -5.55, 35.16], [-5.72, -7.47, 32.54], [-3.94, -6.23, 29.94], [-11.08, -4.38, 27.46], [-4.09, -0.67, 37.85], [-10.57, -8.51, 35.16], [-5.72, -1.55, 32.54], [-4.06, -0.19, 28.34], [-6.64, -7.35, 27.17], [-5.71, -3.63, 37.85], [-7.33, -2.59, 35.16], [-7.34, -4.51, 32.54], [-5.84, -3.32, 29.78], [-4.05, -2.92, 26.86], [-7.33, -6.59, 37.85], [-8.95, -5.55, 35.16], [-8.96, -7.47, 32.54], [-7.33, -5.98, 29.77], [-4.15, -5.83, 26.79]], "relaxed_positions_A": [[-6.55, -2.57, 6.96], [-6.55, -6.3, 6.96], [-5.05, -2.98, 7.32], [-5.05, -5.89, 7.32], [-9.28, -4.44, 6.95], [-7.17, -8.87, 7.86], [-7.26, -1.6, 8.13], [-7.26, -7.27, 8.13], [-8.93, -2.06, 8.34], [-8.93, -6.82, 8.34], [-6.53, -6.98, 9.71], [-6.53, -1.9, 9.71], [-4.85, -7.3, 9.84], [-4.85, -1.57, 9.84], [-4.54, -0.0, 10.08], [-7.03, -4.44, 10.58], [-7.27, -6.02, 10.93], [-7.27, -2.86, 10.93], [-8.95, -6.38, 11.08], [-8.95, -2.49, 11.08], [-6.52, -2.51, 12.44], [-6.52, -6.37, 12.44], [-4.85, -2.87, 12.59], [-4.85, -6.0, 12.59], [-9.44, -4.44, 12.93], [-2.17, 0.0, 13.33], [-7.27, -1.57, 13.68], [-7.27, -7.31, 13.68], [-8.95, -1.93, 13.82], [-8.95, -6.94, 13.82], [-6.52, -6.94, 15.19], [-6.52, -1.93, 15.19], [-4.85, -7.31, 15.34], [-4.85, -1.57, 15.34], [-4.59, 0.0, 15.68], [-7.02, -4.44, 16.08], [-7.27, -6.0, 16.42], [-7.27, -2.87, 16.42], [-8.95, -6.37, 16.57], [-8.95, -2.51, 16.57], [-6.52, -2.51, 17.93], [-6.52, -6.37, 17.93], [-4.85, -2.87, 18.08], [-4.85, -6.0, 18.08], [-9.44, -4.44, 18.42], [-2.17, 0.0, 18.82], [-7.27, -1.57, 19.16], [-7.27, -7.31, 19.16], [-8.95, -1.93, 19.31], [-8.95, -6.94, 19.31], [-6.52, -6.95, 20.68], [-6.52, -1.93, 20.68], [-4.85, -7.32, 20.83], [-4.85, -1.56, 20.83], [-9.45, -0.01, 21.16], [-7.0, -4.44, 21.6], [-7.26, -6.01, 21.93], [-7.26, -2.87, 21.93], [-8.94, -6.36, 22.05], [-8.94, -2.52, 22.03], [-6.53, -2.52, 23.47], [-6.53, -6.38, 23.47], [-4.85, -2.87, 23.61], [-4.84, -6.04, 23.6], [-9.43, -4.41, 23.89], [-7.22, 0.01, 24.02], [-7.37, -1.51, 24.61], [-7.38, -7.37, 24.61], [-8.97, -2.01, 24.82], [-8.95, -6.75, 24.88], [-1.7, -2.57, 6.96], [-11.4, -6.3, 6.96], [-9.9, -2.98, 7.32], [-9.9, -5.89, 7.32], [-4.43, -4.44, 6.95], [-12.02, -8.87, 7.86], [-2.41, -1.6, 8.13], [-12.11, -7.27, 8.13], [-4.08, -2.06, 8.34], [-4.08, -6.82, 8.34], [-11.38, -6.98, 9.71], [-1.68, -1.9, 9.71], [-9.7, -7.3, 9.84], [-9.7, -1.57, 9.84], [-9.39, -0.0, 10.08], [-11.88, -4.44, 10.58], [-12.12, -6.02, 10.93], [-2.42, -2.86, 10.93], [-4.1, -6.38, 11.08], [-4.1, -2.49, 11.08], [-1.68, -2.51, 12.44], [-11.37, -6.37, 12.44], [-9.7, -2.87, 12.59], [-9.7, -6.0, 12.59], [-4.59, -4.44, 12.93], [-7.02, 0.0, 13.33], [-2.43, -1.57, 13.68], [-12.12, -7.31, 13.68], [-4.1, -1.93, 13.82], [-4.1, -6.94, 13.82], [-11.37, -6.94, 15.19], [-1.68, -1.93, 15.19], [-9.7, -7.31, 15.34], [-9.7, -1.57, 15.34], [-9.44, 0.0, 15.68], [-11.87, -4.44, 16.08], [-12.12, -6.0, 16.42], [-2.43, -2.87, 16.42], [-4.1, -6.37, 16.57], [-4.1, -2.51, 16.57], [-1.68, -2.51, 17.93], [-11.37, -6.37, 17.93], [-9.7, -2.87, 18.08], [-9.7, -6.0, 18.08], [-4.59, -4.44, 18.42], [-7.02, 0.0, 18.82], [-2.43, -1.57, 19.16], [-12.12, -7.31, 19.16], [-4.1, -1.93, 19.31], [-4.1, -6.94, 19.31], [-11.37, -6.94, 20.68], [-1.68, -1.93, 20.67], [-9.7, -7.31, 20.82], [-9.7, -1.57, 20.82], [-9.44, -8.87, 21.16], [-11.91, -4.44, 21.52], [-12.14, -6.0, 21.9], [-2.45, -2.87, 21.89], [-4.11, -6.4, 22.07], [-4.11, -2.48, 22.08], [-1.68, -2.52, 23.39], [-11.37, -6.33, 23.41], [-9.71, -2.83, 23.53], [-9.7, -6.0, 23.55], [-4.64, -4.45, 23.88], [-7.36, -8.87, 23.98], [-2.5, -1.53, 24.57], [-12.16, -7.34, 24.59], [-4.06, -2.09, 24.9], [-4.05, -6.84, 24.88], [-7.11, -0.67, 37.86], [-13.59, -8.51, 35.17], [-8.74, -1.55, 32.55], [-6.52, -0.17, 30.04], [-10.37, -7.27, 26.53], [-8.73, -3.63, 37.86], [-10.36, -2.59, 35.17], [-10.36, -4.51, 32.55], [-9.14, -2.79, 29.59], [-6.63, -1.52, 27.13], [-10.35, -6.59, 37.86], [-11.97, -5.55, 35.17], [-11.98, -7.47, 32.55], [-10.25, -6.13, 29.88], [-8.18, -4.53, 26.08], [-0.65, -0.67, 37.86], [-7.12, -8.51, 35.17], [-2.28, -1.55, 32.55], [-1.47, -0.17, 30.01], [-13.7, -8.71, 28.22], [-2.26, -3.63, 37.86], [-3.89, -2.59, 35.17], [-3.9, -4.51, 32.55], [-2.81, -2.99, 29.82], [-10.37, -1.58, 26.45], [-3.88, -6.59, 37.86], [-5.51, -5.55, 35.17], [-5.51, -7.47, 32.55], [-3.82, -6.17, 29.94], [-11.02, -4.38, 27.54], [-3.88, -0.67, 37.86], [-10.36, -8.51, 35.17], [-5.51, -1.55, 32.55], [-4.05, -0.2, 28.37], [-6.66, -7.45, 27.15], [-5.5, -3.63, 37.86], [-7.12, -2.59, 35.17], [-7.13, -4.51, 32.55], [-5.93, -3.31, 29.69], [-4.12, -3.01, 26.88], [-7.11, -6.59, 37.86], [-8.74, -5.55, 35.17], [-8.74, -7.47, 32.55], [-7.23, -6.09, 29.82], [-4.18, -5.89, 26.83]], "largest_force_eV_per_A": 0.051}, "notes_on_the_results": {"known_limit": "Against measurements of liquid metals on crystals with a gap, this method's works of separation did worse than predicting no change. They are those of ideal, clean faces, and can be many times the measured ones, above all on diamond, SiC and nitrides. ", "warnings": ["The joined cell has rearranged, moving an atom of In in In by 1.5 Å, and another search could end elsewhere.", "The calculated cell of In differs in shape from its measured one by over 5%, so the fit and the strains may not be the real crystal's.", "In the joined cell, through much of the slab of In, some distances between neighbours have changed by about 0.5 Å beyond any strain, so it may no longer have the structure that is named."]}, "run_times": ["structure search with the learned potential PET-MAD and D3 (185 atoms): 947 s on 16 vCPUs (AMD EPYC).", "r²SCAN+rVV10 potentials and edges of a bulk crystal in our DFT code (10 atoms): 12 s on 16 vCPUs (AMD EPYC).", "HSE06 band edges of a bulk crystal in our DFT code (10 atoms): 7 s on 16 vCPUs (AMD EPYC).", "r²SCAN+rVV10 relaxation of a slab in our DFT code, 5 runs (45 to 185 atoms): 40 to 254 s each on 16 vCPUs (AMD EPYC).", "r²SCAN+rVV10 single point of a slab in our DFT code, 5 runs (45 to 185 atoms): 50 to 363 s each on 16 vCPUs (AMD EPYC)."]}